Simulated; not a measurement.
{"material": "Ruddlesden–Popper Sr₃Ti₂O₇ with 1 K for Sr and 1 Ta for Ti in 2 formula units, in the lowest arrangement found, stress-free", "wanted": "its permittivity, soft modes and gap, as a capacitor's dielectric", "series": ["Ruddlesden–Popper Sr₃Ti₂O₇ with n times 1 K for Sr and 1 Ta for Ti, in the lowest arrangement found, stress-free: the share changes"], "method": "Plane-wave PAW DFT in VASP 6.6.1 (a patched build, r10), at 0 K and without spin, in a neutral periodic cell, Sr₅KTi₃TaO₁₄. It has a cutoff of 600 eV, mostly the GW potentials, a correction for Pulay stress, and 16 k-points, moved a quarter of a step off Γ. The learned potential PET-MAD relaxed all 6 distinct arrangements of the added and missing atoms. It then searched for distortions from 190 shaken starts, and PBEsol relaxed its lowest 5 minima and went on from the lowest. The arrangements had two searches, of which the second and longer favoured symmetric ones, and replaced the first only if PBEsol put it 3 meV per formula unit lower. As the cell repeats, its added K and Ta atoms form endless rows of sites under 4 Å apart. Each functional relaxed the atoms and the lattice itself, and went on downhill wherever a vibration at Γ was unstable, alone or with a strain, whose stiffness was taken from the learned potential. So only distortions with this cell's period were tried. Force constants are by central differences: along all 69 directions in PBEsol, and along the soft and polar ones (18 in r²SCAN+rVV10 and 20 in the LDA) in the others, with PBEsol's between the rest. Optical permittivities and Born charges are by perturbation theory, which VASP doesn't have for meta-GGAs. So each permittivity that is labelled r²SCAN+rVV10 has that functional's structure and forces, but PBEsol's optical part and Born charges on that structure. For fields of 1 MV/cm, the atoms are relaxed at fixed strain under the field's forces on their zero-field Born charges, with the symmetry that the field leaves. Gaps are on a finer mesh through Γ. A hybrid's is for the r²SCAN+rVV10 structure, as PBEsol's gap there plus the hybrid's change from it on a coarse mesh. The dielectric-dependent hybrid is PBE0 with its share of exact exchange set to 1 over PBEsol's mean optical permittivity there.", "definitions": "Permittivities are relative and at fixed strain, for one domain with classical ions at 0 K, and have no part from moving walls, hopping defects or carriers. a, b and c are the conventional axes of the ideal Ruddlesden–Popper structure, as this cell deforms them. Where it shears them, values along a, b and c are along the three perpendicular directions that lie nearest to them. A mean is a third of the trace. A numerical range is for every force constant being 0.1 eV/Å² stiffer or softer, and a permittivity is given as over a value where a direction that carries a dipole is too flat to resolve. The permittivity between two fields is the change in electric displacement over the change in field, each applied to the relaxed cell. An axis's soft mode is the lowest transverse vibration that gives at least a tenth of the ions' permittivity along it, or else the one that gives most. Where several give about a tenth, a slight change in the forces can change which that is. A negative frequency is an imaginary one. A polar distortion is one that allows a polarisation which the ions on their ideal sites wouldn't, and may be only a dopant's off-centring. Shifts are from the nearest ideal sites, less the anions' mean shift. Their polarisation has no part from the electrons, and includes that of the atoms that move around a dopant or vacancy, which isn't ferroelectricity. Space groups hold within 0.012 Å, and coordinations are Hoppe's effective ones. A cell's framework is the bonds of the cations on Ti's sites, up to 1.3 times each one's mean length. The cell counts as its phase while it keeps most of the ideal framework's bonds, gains few others, and keeps roughly its shape, so it may be tilted, distorted, or rebuilt around a dopant.", "known_errors": ["Against measurements, where the first method is judged by marks that were set beforehand. In these checks alone, a cell with any polar distortion counts as having a 1/ε of 0, since none of the measured crystals is ferroelectric.", "1/ε of titanates and KTaO₃ at room temperature, in r²SCAN+rVV10, PBEsol and the LDA: 5 values are off by a mean 46%, 61% and 32%, or with signs −43%, −61% and −12% (mark 20%). That misses. Scored again afterwards, with each polar cell's own permittivity: 5 values are off by a mean 36%, 42% and 32%, or with signs −33%, −41% and −12%.", "1/ε of rutile, titanates and BaZrO₃ under 50 K, in r²SCAN+rVV10, PBEsol and the LDA: 6 values are off by a mean 32%, 49% and 31%, or with signs −27%, −49% and −2.7% (mark 20%). That misses.", "1/ε between undoped oxides or their axes, in r²SCAN+rVV10, PBEsol and the LDA: 20 changes are off by 23%, 24% and 26% of their mean size (mark 50%); the sign is right in 20, 20 and 20 of 20 (mark 80%). That passes. Scored again afterwards, with each polar cell's own permittivity: 20 changes are off by 24%, 26% and 26% of their mean size; the sign is right in 20, 19 and 20 of 20.", "1/ε with doping or alloying, in rutile, perovskites and MgO, where Al in rutile has only a sign, in r²SCAN+rVV10, PBEsol and the LDA: 7 changes are off by 132%, 122% and 136% of their mean size (mark 50%); the sign is right in 8, 5 and 7 of 10 (mark 80%). That misses. Scored again afterwards, with each polar cell's own permittivity: 7 changes are off by 62%, 72% and 63% of their mean size; the sign is right in 8, 6 and 7 of 10.", "Whether a crystal, alloy or strained film is ferroelectric when cold, in r²SCAN+rVV10, PBEsol and the LDA: it's right in 17, 15 and 17 of 19 (mark 80%). That passes.", "SrTiO₃'s permittivity between ±1 MV/cm at room temperature, from a fit that is probably extrapolated, and which of two directions in rutile a field lowers more, in r²SCAN+rVV10, PBEsol and the LDA: 1 value is off by 39%, 54% and 17%, or with signs 39%, 54% and 17% (mark 30%); the sign is right in 1, 1 and 1 of 1 (mark 100%). That misses.", "Undoped oxides' soft modes at room temperature, in r²SCAN+rVV10, PBEsol and the LDA: 11 values are off by a mean 17%, 27% and 15%, or with signs −14%, −27% and −9% (mark 15%). That misses.", "Undoped oxides' lattice constants at room temperature, in r²SCAN+rVV10, PBEsol and the LDA: 12 values are off by a mean 0.2%, 0.3% and 1.2%, or with signs −0.2%, −0.3% and −1.2% (mark 0.5%). That passes.", "Undoped oxides' optical permittivity, which for the first method is PBEsol's on its structure, in r²SCAN+rVV10, PBEsol and the LDA: 7 values are off by a mean 15%, 16% and 15%, or with signs 15%, 16% and 15% (mark 10%). That misses.", "Undoped oxides' gaps, mostly optical ones, in HSE06, the dielectric-dependent hybrid, r²SCAN+rVV10, PBEsol and the LDA: 18 values are off by a mean 8%, 6%, 29%, 42% and 40%, or with signs −2.6%, 3.0%, −29%, −42% and −40% (mark 10%); 11 changes are off by 38%, 20%, 38%, 48% and 43% of their mean size (mark 50%); the sign is right in 10, 11, 10, 9 and 10 of 11 (mark 80%). That passes.", "A ferroelectric cell's permittivity is that of one frozen domain. So a dopant or strain that makes it more polar can lower it here, and yet raise it at room temperature, by bringing the Curie point nearer. No such permittivity has a check against measurements.", "A finer k-mesh moved a soft mode's force constant by up to 0.1 eV/Å² in rutile, anatase and SrTiO₃, which is about 3% of a permittivity of 100, and 30% of one of 1,000. Equivalent axes can differ by as much. Four cases were repeated whole on finer meshes, which moved their gaps by under 1%.", "In the first 63 repeats in Quantum ESPRESSO, with other potentials, PBEsol's 1/ε differed by a median 3%. Soft crystals differed more: KTaO₃'s permittivity was about 330 here and 2,500 there, and BaO's 109 and 75.", "A doped cell is one arrangement, and not an average over them. So the arrangement, and the cell's shape, can decide the sign of a change, and of a trend with the share.", "The learned potential slightly favours polar forms. Of the first 135 cells that were searched again from another seed, two ended lower, by 1 and 4 meV per formula unit. "], "doubts": ["Some of these results are doubtful; see the notes after them."], "static_permittivity_along_a_b_c": {"r²SCAN+rVV10": [124, 124, 21.0], "PBEsol": [219, 219, 22.3], "LDA": [116, 125, 20.8]}, "mean_static_permittivity": {"r²SCAN+rVV10": 89.6, "PBEsol": 153, "LDA": 87.3}, "principal_static_permittivities": {"r²SCAN+rVV10": [21.0, 120, 128], "PBEsol": [22.3, 209, 228], "LDA": [20.8, 114, 128]}, "optical_permittivity_along_a_b_c": {"PBEsol on the r²SCAN+rVV10 structure": [5.22, 5.22, 4.86], "PBEsol": [5.21, 5.21, 4.86], "LDA": [5.27, 5.22, 4.91]}, "along b (the most polarisable axis in PBEsol)": {"static_permittivity's_numerical_range": {"r²SCAN+rVV10": [115, 134], "PBEsol": [186, 279], "LDA": [114, 141]}, "permittivity_between_fields_of_±1_MV_per_cm": {"r²SCAN+rVV10": 100, "PBEsol": 131, "LDA": 104}, "polarisation_gained_in_each_field_uC_per_cm2": {"r²SCAN+rVV10": [8.77, 8.77], "PBEsol": [11.51, 11.51], "LDA": [9.11, 9.11]}, "energy_stored_in_each_field_J_per_cm3": {"r²SCAN+rVV10": [3.97, 3.97], "PBEsol": [4.62, 4.62], "LDA": [4.18, 4.18]}}, "soft_mode_along_a_b_c_per_cm": {"r²SCAN+rVV10": [112, 112, 314], "PBEsol": [47, 47, 138], "LDA": [107, 92, 315]}, "its_share_of_the_ions'_permittivity": {"r²SCAN+rVV10": [0.17, 0.17, 0.29], "PBEsol": [0.1, 0.1, 0.1], "LDA": [0.17, 0.15, 0.18]}, "the_cell's_lowest_and_highest_optical_vibration_per_cm": {"PBEsol": [-20, 877]}, "gap_eV": {"r²SCAN+rVV10": 2.39, "PBEsol": 1.95, "LDA": 1.99, "HSE06": 3.49, "dielectric-dependent hybrid": 3.74}, "dielectric-dependent_hybrid's_share_of_exact_exchange": 0.196, "space_group": {"r²SCAN+rVV10": "Amm2, whose arrangement is itself polar", "PBEsol": "Amm2, whose arrangement is itself polar", "LDA": "C2, whose arrangement is itself polar"}, "a_b_c_A": {"r²SCAN+rVV10": [3.915, 3.915, 20.513], "PBEsol": [3.913, 3.913, 20.46], "LDA": [3.87, 3.872, 20.294]}, "angles_deg": {"r²SCAN+rVV10": [90.0, 90.0, 90.0], "PBEsol": [90.0, 90.0, 90.0], "LDA": [90.0, 90.0, 90.1]}, "volume_per_formula_unit_A3": {"r²SCAN+rVV10": 157.24, "PBEsol": 156.64, "LDA": 152.07}, "mean_polar_shift_of_Ti_along_a_b_c_A": {"r²SCAN+rVV10": [0.0, 0.0, -0.02], "PBEsol": [0.0, 0.0, -0.02], "LDA": [0.0, 0.0, -0.017]}, "polarisation_of_the_ions'_shifts_by_formal_charges_uC_per_cm2": {"r²SCAN+rVV10": 3.2, "PBEsol": 3.5, "LDA": 3.3}, "mean_angle_at_the_anions_that_join_octahedra_deg": {"r²SCAN+rVV10": 176.4, "PBEsol": 176.4, "LDA": 174.1}, "saddles_that_it_left": {"LDA": ["Amm2, with a vibration of 49i per cm, for a gain of 1.94 meV per formula unit"]}, "what_explains_them_in_r²SCAN+rVV10": {"by_element": {"K": {"mean_bond_A": 2.727, "shortest_bond_A": 2.511, "coordination": 8.7, "largest_shift_A": 0.1, "mean_PBEsol_born_charge_along_a_b_c_e": [1.11, 1.11, 1.41]}, "Sr": {"mean_bond_A": 2.717, "shortest_bond_A": 2.444, "coordination": 10.0, "largest_shift_A": 0.08, "mean_PBEsol_born_charge_along_a_b_c_e": [2.46, 2.46, 2.64]}, "Ti": {"mean_bond_A": 1.949, "shortest_bond_A": 1.843, "coordination": 5.8, "largest_shift_A": 0.11, "mean_PBEsol_born_charge_along_a_b_c_e": [6.87, 6.87, 5.48]}, "Ta": {"mean_bond_A": 1.974, "shortest_bond_A": 1.956, "coordination": 6.0, "largest_shift_A": 0.06, "mean_PBEsol_born_charge_along_a_b_c_e": [8.01, 8.01, 6.46]}, "O": {"largest_shift_A": 0.05, "mean_PBEsol_born_charge_along_a_b_c_e": [-3.0, -3.0, -2.68]}}, "framework's_bonds": {"ideal": 24, "lost": 0, "new": 0}, "valence_edge": {"over_the_mean_potential_at_the_oxygen_cores_eV": 122.07, "elements'_shares": {"O": 0.98}}, "conduction_edge": {"over_the_mean_potential_at_the_oxygen_cores_eV": 124.46, "elements'_shares": {"Ti": 0.66, "Ta": 0.28}}}, "changes": {"from": "Ruddlesden–Popper Sr₃Ti₂O₇, stress-free", "1000 over the mean static permittivity": {"r²SCAN+rVV10": 1.3, "PBEsol": -0.7, "LDA": 0.2, "methods_agree_on_the_sign": "no"}, "the permittivity between fields of ±1 MV/cm along the most polarisable axis": {"r²SCAN+rVV10": -13.0, "PBEsol": -5.0, "LDA": -2.0, "methods_agree_on_the_sign": "too close to tell"}, "the gap, in eV": {"r²SCAN+rVV10": 0.04, "PBEsol": 0.03, "LDA": 0.08, "HSE06": 0.02, "dielectric-dependent hybrid": 0.13, "methods_agree_on_the_sign": "too close to tell"}}, "r²SCAN+rVV10_structure": {"cell_A": [[3.914, 3.914, 0.0], [3.917, -3.917, 0.0], [-1.957, -1.957, -10.257]], "fractional_positions": {"K": "0.1881 0.5000 0.3763", "Sr": "0.9980 0.5000 0.9960; 0.6872 0.0000 0.3745; 0.3155 0.0000 0.6310; 0.4975 0.0000 0.9949; 0.8161 0.5000 0.6323", "Ti": "0.4004 0.5000 0.8007; 0.1007 0.0000 0.2014; 0.9049 0.0000 0.8098", "Ta": "0.5980 0.5000 0.1959", "O": "0.1543 0.2500 0.8088; 0.1543 0.7500 0.8088; 0.3105 0.5000 0.6211; 0.3461 0.2445 0.1878; 0.6545 0.2500 0.8088; 0.1912 0.0000 0.3823; 0.8064 0.0000 0.6127; 0.9987 0.0000 0.9974; 0.3461 0.7555 0.1878; 0.6545 0.7500 0.8088; 0.8416 0.7555 0.1878; 0.8416 0.2445 0.1878; 0.6933 0.5000 0.3866; 0.5004 0.5000 0.0008"}}, "notes_on_the_results": {"doubts": ["In PBEsol a vibration that carries a dipole is so soft that the static permittivity along b (the most polarisable axis in PBEsol) is uncertain by more than 20%.", "In r²SCAN+rVV10, PBEsol and the LDA the cell is polar, so its permittivity may be a frozen ferroelectric's, and far from that at room temperature.", "In PBEsol and the LDA a vibration is so flat that the space group, and the directions of any tilts or polarisation, aren't settled."]}, "run_times": ["a search with the learned potential PET-MAD (24 atoms): 97 s on 16 vCPUs (AMD EPYC).", "a search with the learned potential PET-MAD (24 atoms): 179 s on 32 vCPUs (Intel Xeon).", "PBEsol relaxation in VASP, 6 runs (24 atoms): 222 to 690 s each on 16 vCPUs (AMD EPYC, Intel Xeon).", "PBEsol forces on displaced atoms in VASP, 4 runs (24 atoms): 1,066 to 1,255 s each on 16 vCPUs (AMD EPYC).", "r²SCAN+rVV10 relaxation in VASP, 2 runs (24 atoms): 964 to 1,682 s each on 16 vCPUs (AMD EPYC).", "PBEsol permittivity and Born charges by perturbation theory in VASP, 2 runs (24 atoms): 1,135 to 1,220 s each on 16 vCPUs (AMD EPYC).", "r²SCAN+rVV10 forces on displaced atoms in VASP, 7 runs (24 atoms): 530 to 1,064 s each on 16 vCPUs (AMD EPYC).", "r²SCAN+rVV10 relaxation under constant forces in VASP, 2 runs (24 atoms): 1,001 to 1,658 s each on 16 vCPUs (AMD EPYC).", "r²SCAN+rVV10 levels on a fine mesh in VASP (24 atoms): 409 s on 16 vCPUs (AMD EPYC).", "PBEsol relaxation under constant forces in VASP (24 atoms): 788 s on 16 vCPUs (AMD EPYC).", "PBEsol levels on a fine mesh in VASP, 2 runs (24 atoms): 193 to 233 s each on 16 vCPUs (AMD EPYC, Intel Xeon).", "LDA relaxation in VASP, 2 runs (24 atoms): 553 to 1,143 s each on 16 vCPUs (AMD EPYC).", "LDA forces on displaced atoms in VASP, 7 runs (24 atoms): 303 to 1,238 s each on 16 vCPUs (AMD EPYC).", "LDA permittivity and Born charges by perturbation theory in VASP (24 atoms): 1,084 s on 16 vCPUs (AMD EPYC).", "LDA relaxation under constant forces in VASP (24 atoms): 473 s on 16 vCPUs (AMD EPYC).", "LDA levels on a fine mesh in VASP (24 atoms): 233 s on 16 vCPUs (AMD EPYC).", "HSE06 single point in VASP (24 atoms): 1,279 s on 32 vCPUs (AMD EPYC).", "dielectric-dependent hybrid single point in VASP (24 atoms): 1,054 s on 32 vCPUs (AMD EPYC)."]}